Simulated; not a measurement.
{"formula": "BaBiO2Cl", "space_group": "Cmcm", "property": "refractive index and optical absorption", "method": {"name": "r²SCAN by independent particles, moved to HSE06's gap, without excitons, local fields, phonons or spin–orbit coupling", "program": "dft", "known_error": "In our tests on 54 crystals with direct gaps over 1.2 eV, it missed the refractive index measured below the gap by 3% on average, while Abbe numbers were about a quarter too high, and absorption near the edge was often only half the measured."}, "notes": ["If p, d or f levels of Bi form a band edge, spin–orbit coupling mixes them, which can brighten a weak or forbidden transition, though not one that parity forbids, and can shrink the spread between polarisations.", "The onsets share the error of HSE06's gap. In our tests on 56 compounds of Tl, Pb or Bi, HSE06 without spin–orbit coupling missed the measured gap by 0.5 eV on average, and was usually too wide.", "Coordinates of k are in the reciprocal axes of the conventional cell.", "The remaining notes are on the crystal's structure and ground state.", "With spin–orbit coupling a gap in r²SCAN is usually too narrow, so it needn't be nearer the real one than the gap without."], "caution": "Some of these results are doubtful; see the notes after them.", "structure": {"cell": {"a": 5.919, "b": 13.066, "c": 5.712}, "sites": [["Ba", "4c", 0, 0.1186, 0.25], ["Bi", "4c", 0, 0.4244, 0.25], ["O", "8e", 0.2743, 0, 0], ["Cl", "4c", 0, 0.7535, 0.25]], "relaxed_in": "r²SCAN", "starting_structure": "a calculated one from the Materials Project"}, "values": {"refractive_index_at_long_wavelengths": 1.98, "electronic_permittivity": 3.91, "refractive_index_at_589_nm": 2.03, "refractive_index_at_589_nm_by_polarisation": {"along a": 2.03, "along b": 1.96, "along c": 2.08}, "birefringence_at_long_wavelengths": 0.11, "birefringence_at_589_nm": 0.121, "abbe_number": 28, "onset_of_direct_absorption_at_1_per_μm_eV": 4.8, "onset_above_band_gap_eV": 0.46, "onset_of_direct_absorption_at_10_per_μm_eV": 5.08, "direct_absorption_at_589_nm_per_μm": 0, "efficiency_of_an_ideal_solar_cell_0.5_μm_thick_by_direct_absorption_percent": 0.0}, "ground_state": {"method": "r²SCAN", "program": "dft", "energy_above_hull_meV_per_atom": 0, "magnetic_order": "none"}, "notes_on_the_results": {"notes": ["Every transition is moved up by 0.64 eV, which makes the least direct gap 4.36 eV, as in HSE06. That is also its band gap, to within 0.02 eV.", "The transition across r²SCAN's least direct gap, at a point near k = (0.41, 0.04, 0), is weak: its Kane energy 2|p|²/m is 0.02 eV, as a mean over polarisations (0.00 along a, 0.06 along b and 0.00 along c). The first transition at that point whose mean Kane energy is 1 eV or more lies 0.47 eV higher.", "Direct absorption that is under 1 per μm, but can still matter in a thick piece, begins at the least direct gap of 4.36 eV.", "Some polarisation reaches 1 per μm at 4.78 eV, and at 5.25 eV all of them do, a spread of 0.46 eV. By axis, it is first reached at 5.25 eV along a, 4.78 eV along b and 4.80 eV along c.", "Up to 11 eV, the mean ε₂, smoothed, has peaks of 5.8 at 6.1 eV, 5.3 at 6.7 eV and 5.4 at 9.4 eV.", "Spin–orbit coupling, which is left out, narrows the least direct gap by 0.29 eV, and may move the onsets by as much.", "The remaining notes are on the crystal's structure and ground state.", "Without spin–orbit coupling, a wide gap in r²SCAN of an oxide of Bi is typically within about 10% of the measured edge of absorption."]}, "run_times": {"this_property": ["HSE06 single point with band energies (10 atoms, 36 k-points, bands at 3 k-points): 17 s on 16 vCPUs (AMD EPYC).", "r²SCAN single point with independent-particle optics, 2 runs (10 atoms, 96 k-points): 18 s (1 k-point for the optics, 32 empty bands) and 5.8 min (52 empty bands) on 4 vCPUs (AMD EPYC).", "Together these used 29 vCPU-minutes."]}}